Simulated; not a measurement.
{"formula": "BeSiN2", "space_group": "Pna2_1", "property": "point defect", "of": {"defect": "N on Si's site"}, "method": {"name": "r²SCAN supercell at one k-point, searched from several starting structures in PBEsol, corrected for its size, and set against HSE06's band edges", "program": "VASP 6.6.1, with our DFT code for the band edges and the permittivity, and pydefect 0.10.1 for the correction", "known_error": "This sort of defect wasn't checked systematically, but donors' levels deeper than 0.1 eV were 0.4 eV from measured ones on average, and anion vacancies' 0.6 eV; formation energies were 0.5 eV off for Schottky and Frenkel pairs, nearly all in halides, and a like calculation of neutral oxygen vacancies was 0.8 eV off."}, "notes": ["Charges from +1 to −3 were calculated, in a supercell of 128 atoms whose images lie 11.0 Å apart. There, at one mean-value k-point, away from Γ, VASP relaxed 17 defect structures with PBEsol, and then, with r²SCAN, the best at each charge that the defect held. A relaxation stops, often at its first step in the second functional, once it is predicted to gain under 4 meV more in the first or 8 meV in the second, and that gain is counted. One that runs out of steps may have up to 50 meV left. The size correction (after Kumagai and Oba) uses a static permittivity of 8.0 to 9.1 by axis.", "N₂ is taken as no richer than at 1000 K and 1 bar, and all else is at 0 K.", "The remaining notes are on the crystal's structure and ground state.", "The gap in r²SCAN is typically 20 to 30% too narrow, by our tests."], "caution": "Some of these results are doubtful; see the notes after them.", "values": {"host_band_gap_eV": 6.5, "stable_charges": null, "transition_levels": [{"charges": "+1/0", "above_valence_band_eV": 2.77, "below_conduction_band_eV": 3.73}, {"charges": "0/-1", "above_valence_band_eV": 3.59, "below_conduction_band_eV": 2.91}, {"charges": "-1/-2", "above_valence_band_eV": 4.49, "below_conduction_band_eV": 2.01}, {"charges": "-2/-3", "above_valence_band_eV": 4.93, "below_conduction_band_eV": 1.57}], "formation_energy_with_fermi_level_at_valence_band_top_eV": {"+1": 5.43, "0": 8.2, "-1": 11.79, "-2": 16.27, "-3": 21.21}, "formation_energy_with_fermi_level_in_mid_gap_eV": 8.2, "growth_for_these_energies": {"favours_the_defect": "most", "chemical_potentials_from_elements_at_0_K_eV": {"N": -1.03, "Si": -2.19}, "in_equilibrium_with": ["N₂ gas at 1000 K and 1 bar", "solid Be₃N₂ from the Materials Project"]}, "opposite_growth": {"chemical_potentials_from_elements_at_0_K_eV": {"N": -2.67, "Si": 0.0}, "in_equilibrium_with": ["elemental Si", "solid Be₃N₂ from the Materials Project"], "adds_to_formation_energy_eV": 3.83}, "unpaired_electrons": {"+1": 0, "0": 1, "-1": 0, "-2": 1, "-3": 0}, "capture_of_a_carrier": {"charge_before": -1, "captures": "hole", "zero_phonon_line_eV": 3.59, "relaxation_energy_eV": 1.31, "mean_phonon_energy_meV": 66, "huang_rhys_factor": 19.9, "classical_barrier_to_nonradiative_capture_eV": 0.99, "emission_peak_if_radiative_eV": 2.28, "emission_width_at_300_K_eV": 0.75}}, "structure": {"cell": {"a": 4.971, "b": 5.741, "c": 4.673}, "sites": [["Be", "4a", 0.083, 0.1253, 0], ["Si", "4a", 0.0851, 0.6251, -0.0003], ["N", "4a", 0.0847, 0.1281, 0.3795], ["N", "4a", 0.0791, 0.6221, 0.374]], "relaxed_in": "r²SCAN", "starting_structure": "a measured one from the Crystallography Open Database"}, "ground_state": {"method": "r²SCAN", "program": "our DFT code", "energy_above_hull_meV_per_atom": 0, "magnetic_order": "none"}, "notes_on_the_results": {"notes": ["Aligned by the mean electrostatic potential, HSE06's valence-band top lies 0.68 eV below r²SCAN's, and its conduction-band bottom 0.02 eV above r²SCAN's, whose gap is 5.80 eV with the supercell's settings. Unless it is said below, a deep level stays put while those edges move, so its depth changes by that edge's shift.", "At a charge of +1, it has 4 N at 1.52 to 1.55 Å, where Si had 4 N at 1.74 Å. At a charge of 0, with one unpaired electron and 80% of the atoms' spin on two N, it has 3 N at 1.48 Å, where Si had 4 N at 1.74 Å. At a charge of −1, it has 3 N at 1.51 to 1.54 Å, where Si had 4 N at 1.74 Å. At a charge of −2, with one unpaired electron and 68% of the atoms' spin on one N, it has 2 N at 1.47 to 1.51 Å, where Si had 4 N at 1.74 Å, and lies 0.5 Å off the site, and one N atom has moved 0.7 Å away from the defect's site. At a charge of −3, it has 2 N at 1.55 Å, where Si had 4 N at 1.74 Å, and lies 0.9 Å off the site, and one N atom has moved 0.7 Å away from the defect's site.", "At a charge of −1 the defect can capture a hole from the valence-band top, which frees 3.59 eV. The atoms then move, by 2.3 amu^½ Å in mass-weighted distance, and give 1.31 eV to phonons, so the emission peaks at 2.28 eV. Of that relaxation, 0.21 eV is the correction for the cell's size, mostly for the ions' polarisation beyond it. The motion and its forces are only those within the cell. By the forces that set off that motion, the phonons' mean energy is 66 meV, and so the Huang–Rhys factor is 20. That makes the band 0.69 eV wide at half its height in the cold, and 0.75 eV at 300 K. The two states' parabolas cross 0.99 eV up, which is the classical barrier to capture without light. Any error in HSE06's gap passes into these energies. Stiff modes rule the phonons' mean energy, so the Huang–Rhys factor is a lower bound. The hole is taken from its band's edge, though by this method it first traps itself in this crystal, by 0.15 eV, which would lower the zero-phonon line by as much. In our tests in GaN, this method's emission peaks were 0.15 to 0.9 eV too low.", "A separate search, for the crystal's doping limits, found this defect lower, with a formation energy at the valence-band top of 26.91 eV at a charge of −4 and 33.36 eV at −5. So which charges are stable isn't settled, nor is any level or energy that this undercuts.", "These numbers aren't settled, and are only for information. The charges that came out stable are +1, 0, −1, −2 and −3.", "The size correction reaches 2.2 eV, so the energy at a charge of −3 is less sure. Only the nearest neighbours are listed, so longer bonds may be left out. HSE06 often makes so wide a gap too narrow, by a few tenths of an eV or, in the widest, by over 2 eV, so levels may lie further from one edge or both than is given, and one just inside the true gap may be missed. The edges' error also passes into the formation energies of charged states, and of those with a shallow or localised carrier."]}, "run_times": {"this_property": ["Our DFT code, r²SCAN single point (16 atoms, 72 k-points): 4 s on 4 vCPUs (AMD EPYC).", "Our DFT code, HSE06 single point with band energies (16 atoms, 54 k-points, bands at 3 k-points): 18 s on 16 vCPUs (AMD EPYC).", "Our DFT code, r²SCAN single point with band energies (16 atoms, 180 k-points, bands at 4 k-points): 16 s on 4 vCPUs (AMD EPYC).", "Our DFT code, r²SCAN DFPT Γ-point phonons, permittivity and Born charges with their ground state (16 atoms, 72 k-points, further k-points of its own for the field's response): 11 s on 16 vCPUs (AMD EPYC).", "pydefect, finite-size charge corrections, 19 runs: 2 to 3 s each on 4 vCPUs (Intel Xeon), summing to 40 s.", "Its runs, timed or not, include those on the perfect crystal, and any on an element, but not those behind its hull of competing phases."]}}